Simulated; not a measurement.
{"material": "amorphous SiO₂/largely crystalline HfO₂ with an oxide layer of 75% Al and 25% V", "family": "dipole layers between amorphous silica and largely crystalline hafnia", "design": {"dopant": "V", "codopant": "Al", "share": 75}, "added_cations_1e14_per_cm2": {"Al": 5.44, "V": 1.81}, "method": "Learned potentials made this structure. NEP89 quenched the two films, and PET-MAD relaxed them, and then, with every mass set to 25 u, melted the middle of the stack at 5000 K, held it at 3200 K for 4.5 ps, cooled it to 1400 K in 9 ps and then to 100 K, and relaxed it. r²SCAN at 500 eV (PAW, Γ point, dipole correction) then relaxed it for up to 12 steps, towards 0.12 eV/Å. Atoms tagged 0 stayed where the potentials put them, and those tagged 2 moved as one body. The undoped stacks' and crystalline oxides' values were calculated beforehand in the DFT code, with the same PAW files. A threshold shift is the vacuum step of a blank, which is the same stack with a layer of HfO₂, less this stack's.", "check_against_measurements": "This method missed its check: for six elements, differences between mean shifts were 0.32 V off, where 0.25 was allowed and predicting no change gives 0.44. That supports a large change's direction, and not its size. The other quantities are unchecked. Measured with Al alone, in other stacks: +40 mV for each 10¹⁴/cm² (Suarez-Segovia et al., IEEE Electron Device Letters), and +0.12 V for 0.56 nm of its oxide (Zheng et al., IEEE Transactions on Electron Devices, 2022). No measured shift was compared for V.", "limits": "There is no silicon channel, gate metal or fixed charge, and the layer was put at the interface by hand. The potentials have no explicit long-range electrostatics. PET-MAD's energies favour large dipoles more than r²SCAN's do, so it probably exaggerates differences between layers. The slab's free faces can set its gap. The melt's height is fixed by an assumed volume for each oxide, which the added thickness mostly repeats.", "note": "This is one small glass. Its step scatters from glass to glass by 0.6 to 1.2 V, depending on the layer, so only the mean of many is a prediction. A state's shares are as the DFT code divides it among the atoms, and another division would give other shares.", "zero_of_the_shifts": "The blank only adds HfO₂ to HfO₂, which should shift nothing, yet its vacuum step lies 0.26 ± 0.05 V from that of the stack with no layer, for an unknown cause. So the zero of these shifts is unsure by about that much, and those from the blank were mostly more negative than the measured ones.", "threshold_shift_of_all_cells_V": {"mean": 0.284, "standard_error": 0.077, "cells": 127, "mean_from_the_stack_with_no_layer": 0.555}, "r2SCAN": {"vacuum_step_hafnia_less_silica_eV": -0.834, "slab_gap_eV": 1.991, "highest_filled_state_shares": {"O": 0.94, "Si": 0.0, "Hf": 0.03, "Al": 0.03, "V": 0.0}, "lowest_empty_state_shares": {"O": 0.27, "Si": 0.01, "Hf": 0.0, "Al": 0.01, "V": 0.7}, "threshold_shift_V": -0.221, "largest_force_left_eV_per_angstrom": 0.062, "dopants": {"Al": {"effective_coordination_number": 3.99, "oxygen_bond_angstrom": 1.779, "share_of_its_oxygens_on_Si": 0.32, "share_of_its_oxygens_on_Hf": 0.42}, "V": {"effective_coordination_number": 3.85, "oxygen_bond_angstrom": 1.751, "share_of_its_oxygens_on_Si": 0.33, "share_of_its_oxygens_on_Hf": 0.33}}, "Si_O_Si_bridges": 43, "oxygens_on_one_Si": 9, "O_O_bonds": 0}, "structure_from_the_learned_potentials": {"cell_angstrom": [10.5, 10.5, 29.0], "elements": "O Si O O O Si Si Si Si O O Si O O Si O O Si O O O Si O O O O O Si Si Si O O O O O Si O Si O Si O O O Si Si O O O Si Si O O Si O Si O O O O O O Si O O Si O O O O O O Si Hf O O Hf O Hf O Hf O O Hf O Hf O O O O O Hf Hf Hf O O Hf O O O Hf O Hf O Hf O O O O Hf Hf Hf Hf O Hf O O O Hf O O O O O Hf O Hf O O O O Hf O O O O Hf O O O O O Hf O O Al O V V O O O Al O O O O O Al O O Al O O O Al Al", "tags": "0001011010000111101011011110001101000101110000011001111010000110010101112222112111222211111122212211222211112211122221122121221111122111212222111111111111111111111111", "positions_angstrom": [[9.705, 2.914, 5.328], [5.353, 4.503, 6.739], [2.316, 9.972, 5.852], [6.102, 3.632, 10.639], [0.91, 6.389, 7.668], [9.222, 6.571, 11.782], [4.772, 9.436, 11.608], [0.956, 6.766, 6.069], [1.663, 7.196, 11.712], [6.154, 0.969, 7.934], [7.594, 1.298, 5.766], [10.492, 2.656, 8.478], [0.578, 3.699, 7.383], [7.399, 8.712, 10.147], [4.821, 2.674, 11.029], [1.619, 7.308, 10.091], [1.862, 10.019, 10.49], [9.18, 1.547, 6.104], [5.087, 10.037, 10.139], [6.654, 5.392, 6.359], [0.967, 3.951, 11.761], [10.468, 0.316, 14.985], [1.204, 1.643, 8.856], [9.238, 0.403, 14.003], [8.224, 7.728, 12.397], [5.094, 1.847, 12.345], [9.044, 4.945, 11.963], [7.882, 5.614, 7.365], [3.874, 9.891, 6.389], [2.011, 6.292, 8.854], [0.185, 6.987, 12.282], [6.45, 6.224, 10.04], [5.508, 2.968, 6.222], [2.64, 5.885, 11.938], [10.183, 0.298, 5.755], [0.75, 9.684, 6.318], [4.953, 0.424, 5.686], [7.67, 7.229, 9.602], [9.308, 1.839, 7.703], [2.323, 4.503, 11.129], [9.526, 2.297, 12.092], [3.543, 3.567, 11.375], [0.666, 5.363, 5.246], [6.073, 1.426, 6.368], [3.725, 6.947, 6.551], [9.153, 5.271, 6.52], [5.13, 4.514, 8.36], [2.144, 4.836, 9.538], [9.921, 3.666, 11.396], [10.303, 4.247, 6.061], [4.221, 5.457, 6.094], [9.908, 3.405, 9.779], [1.409, 0.07, 9.151], [8.36, 0.03, 11.722], [6.316, 4.701, 9.471], [3.804, 10.355, 7.953], [1.132, 10.05, 14.058], [2.442, 7.147, 5.615], [4.506, 8.368, 6.314], [0.769, 9.697, 7.951], [0.193, 8.203, 5.852], [7.594, 9.113, 11.728], [6.182, 9.477, 12.442], [7.91, 7.113, 8.015], [4.909, 0.551, 8.903], [4.38, 7.893, 11.493], [7.689, 4.542, 8.586], [4.413, 1.892, 9.65], [3.37, 6.848, 8.148], [9.994, 10.005, 16.271], [9.102, 6.742, 10.181], [8.555, 1.24, 12.828], [0.992, 6.491, 23.316], [0.984, 2.489, 21.747], [0.992, 5.014, 21.932], [4.49, 1.237, 23.328], [9.865, 3.623, 20.12], [2.789, 9.977, 18.455], [2.742, 5.34, 23.748], [1.066, 2.204, 19.665], [2.75, 3.548, 19.852], [7.987, 8.583, 17.98], [6.24, 3.9, 22.222], [6.242, 0.088, 23.754], [0.988, 1.234, 23.327], [7.988, 10.267, 21.933], [9.799, 1.109, 19.708], [0.725, 3.431, 17.91], [2.595, 6.315, 19.727], [3.153, 9.963, 15.608], [6.361, 4.808, 18.357], [4.554, 2.222, 19.555], [7.99, 6.49, 23.318], [4.487, 7.738, 21.74], [0.99, 10.269, 21.926], [9.724, 4.849, 18.513], [2.739, 2.53, 23.702], [7.985, 2.49, 21.742], [8.145, 7.297, 15.327], [9.777, 10.09, 18.234], [6.243, 7.78, 23.695], [7.989, 1.238, 23.326], [4.491, 10.265, 21.939], [2.74, 3.898, 22.226], [8.103, 3.557, 18.19], [2.984, 2.706, 16.913], [7.928, 0.627, 18.112], [6.234, 3.605, 20.112], [6.24, 9.152, 22.223], [9.739, 9.154, 22.212], [6.244, 9.969, 18.384], [2.603, 4.871, 17.978], [1.13, 0.869, 17.955], [4.491, 6.485, 23.323], [2.734, 7.783, 23.693], [9.732, 2.534, 23.704], [7.986, 7.74, 21.733], [0.956, 7.445, 19.599], [0.839, 5.986, 17.993], [9.741, 5.345, 23.746], [4.489, 5.014, 21.933], [5.127, 3.326, 15.128], [9.74, 7.785, 23.683], [4.413, 7.212, 19.691], [4.487, 2.486, 21.743], [2.739, 9.151, 22.218], [4.465, 5.477, 18.553], [5.363, 3.068, 17.832], [3.264, 5.327, 16.225], [6.358, 8.875, 20.07], [8.031, 7.462, 19.679], [9.741, 0.09, 23.744], [6.24, 5.338, 23.746], [9.683, 8.878, 20.013], [2.692, 8.835, 20.139], [7.961, 2.106, 19.597], [2.736, 0.088, 23.747], [6.347, 6.336, 19.794], [7.99, 5.017, 21.93], [0.992, 7.739, 21.729], [6.237, 2.531, 23.697], [9.738, 3.902, 22.227], [2.828, 1.005, 19.814], [4.4, 8.642, 18.289], [4.63, 2.137, 16.472], [3.629, 10.224, 12.596], [2.75, 9.503, 13.914], [7.207, 7.343, 16.564], [2.348, 7.937, 13.023], [6.17, 1.03, 19.845], [1.065, 8.85, 18.174], [5.743, 2.092, 13.948], [4.377, 8.418, 14.243], [7.391, 2.061, 13.512], [4.544, 0.676, 17.826], [6.062, 5.927, 16.424], [9.706, 6.295, 19.942], [4.104, 7.077, 13.03], [4.815, 5.733, 13.736], [0.588, 1.768, 15.311], [1.354, 2.186, 16.758], [5.307, 0.878, 15.226], [6.172, 8.912, 16.405], [8.093, 6.108, 17.914], [4.942, 9.635, 15.388], [4.738, 5.083, 15.299]]}, "structure_after_r2SCAN": {"cell_angstrom": [10.5, 10.5, 29.0], "elements": "O Si O O O Si Si Si Si O O Si O O Si O O Si O O O Si O O O O O Si Si Si O O O O O Si O Si O Si O O O Si Si O O O Si Si O O Si O Si O O O O O O Si O O Si O O O O O O Si Hf O O Hf O Hf O Hf O O Hf O Hf O O O O O Hf Hf Hf O O Hf O O O Hf O Hf O Hf O O O O Hf Hf Hf Hf O Hf O O O Hf O O O O O Hf O Hf O O O O Hf O O O O Hf O O O O O Hf O O Al O V V O O O Al O O O O O Al O O Al O O O Al Al", "tags": "0001011010000111101011011110001101000101110000011001111010000110010101112222112111222211111122212211222211112211122221122121221111122111212222111111111111111111111111", "positions_angstrom": [[9.705, 2.914, 5.328], [5.353, 4.503, 6.739], [2.316, 9.972, 5.852], [6.14, 3.578, 10.602], [0.91, 6.389, 7.668], [9.338, 6.436, 11.798], [5.01, 9.362, 11.569], [0.956, 6.766, 6.069], [1.785, 7.105, 11.726], [6.154, 0.969, 7.934], [7.594, 1.298, 5.766], [10.492, 2.656, 8.478], [0.578, 3.699, 7.383], [7.534, 8.639, 10.146], [4.881, 2.608, 10.986], [1.661, 7.28, 10.117], [1.948, 10.033, 10.464], [9.18, 1.547, 6.104], [5.204, 10.039, 10.116], [6.654, 5.392, 6.359], [1.078, 3.999, 11.727], [10.801, 0.117, 14.892], [1.204, 1.643, 8.856], [9.515, 0.277, 13.988], [8.36, 7.614, 12.397], [5.234, 1.696, 12.215], [9.141, 4.818, 12.013], [7.882, 5.614, 7.365], [3.874, 9.891, 6.389], [2.011, 6.292, 8.854], [0.318, 6.834, 12.297], [6.498, 6.184, 10.066], [5.508, 2.968, 6.222], [2.848, 5.835, 11.857], [10.183, 0.298, 5.755], [0.75, 9.684, 6.318], [4.953, 0.424, 5.686], [7.747, 7.146, 9.616], [9.308, 1.839, 7.703], [2.447, 4.458, 11.071], [9.901, 2.141, 12.05], [3.609, 3.475, 11.396], [0.666, 5.363, 5.246], [6.073, 1.426, 6.368], [3.725, 6.947, 6.551], [9.153, 5.271, 6.52], [5.13, 4.514, 8.36], [2.218, 4.818, 9.497], [10.058, 3.59, 11.406], [10.303, 4.247, 6.061], [4.221, 5.457, 6.094], [9.93, 3.398, 9.789], [1.425, 0.07, 9.147], [8.746, -0.173, 11.66], [6.324, 4.681, 9.466], [3.804, 10.355, 7.953], [1.506, 9.951, 13.961], [2.442, 7.147, 5.615], [4.506, 8.368, 6.314], [0.769, 9.697, 7.951], [0.193, 8.203, 5.852], [7.819, 9.014, 11.705], [6.427, 9.481, 12.394], [7.91, 7.113, 8.015], [4.909, 0.551, 8.903], [4.656, 7.816, 11.436], [7.689, 4.542, 8.586], [4.381, 1.884, 9.613], [3.37, 6.848, 8.148], [10.474, 9.631, 16.086], [9.168, 6.603, 10.193], [8.916, 1.062, 12.728], [1.67, 5.977, 23.083], [1.662, 1.975, 21.515], [1.67, 4.5, 21.699], [5.168, 0.723, 23.095], [10.509, 3.146, 19.895], [3.444, 9.51, 18.169], [3.419, 4.826, 23.515], [1.739, 1.741, 19.458], [3.429, 3.069, 19.666], [8.548, 8.115, 17.724], [6.917, 3.386, 21.989], [6.92, -0.426, 23.522], [1.666, 0.72, 23.095], [8.666, 9.753, 21.701], [10.476, 0.645, 19.515], [1.39, 3.005, 17.756], [3.241, 5.842, 19.485], [3.579, 9.689, 15.632], [7.006, 4.364, 18.118], [5.209, 1.749, 19.337], [8.668, 5.976, 23.086], [5.164, 7.224, 21.508], [1.668, 9.755, 21.694], [10.358, 4.392, 18.293], [3.416, 2.017, 23.469], [8.663, 1.976, 21.509], [8.777, 6.914, 15.109], [10.456, 9.666, 18.062], [6.92, 7.266, 23.463], [8.667, 0.724, 23.093], [5.169, 9.751, 21.706], [3.418, 3.384, 21.993], [8.752, 3.095, 17.966], [3.581, 2.313, 16.709], [8.592, 0.165, 17.934], [6.91, 3.126, 19.871], [6.918, 8.638, 21.991], [10.417, 8.64, 21.979], [6.897, 9.524, 18.168], [3.226, 4.443, 17.772], [1.766, 0.429, 17.725], [5.168, 5.971, 23.09], [3.412, 7.269, 23.46], [10.41, 2.02, 23.471], [8.664, 7.226, 21.5], [1.603, 6.977, 19.353], [1.457, 5.556, 17.764], [10.419, 4.831, 23.513], [5.167, 4.5, 21.7], [5.608, 3.048, 14.939], [10.418, 7.271, 23.45], [5.065, 6.755, 19.452], [5.164, 1.972, 21.51], [3.416, 8.637, 21.985], [5.115, 5.023, 18.319], [6.004, 2.619, 17.611], [3.811, 5.009, 16.038], [7.009, 8.391, 19.84], [8.666, 6.983, 19.437], [10.419, -0.424, 23.511], [6.918, 4.824, 23.514], [10.325, 8.39, 19.761], [3.367, 8.343, 19.877], [8.617, 1.653, 19.378], [3.413, -0.426, 23.514], [6.997, 5.852, 19.577], [8.667, 4.503, 21.698], [1.67, 7.225, 21.497], [6.915, 2.017, 23.464], [10.416, 3.388, 21.994], [3.494, 0.519, 19.552], [5.069, 8.176, 18.025], [5.211, 1.783, 16.262], [3.886, 10.084, 12.611], [3.082, 9.31, 13.921], [7.79, 6.974, 16.315], [2.569, 7.827, 12.971], [6.815, 0.553, 19.618], [1.706, 8.403, 17.932], [6.062, 1.825, 13.727], [4.654, 8.165, 14.159], [7.673, 1.882, 13.221], [5.204, 0.226, 17.565], [6.648, 5.566, 16.163], [10.343, 5.82, 19.716], [4.352, 6.874, 12.895], [5.154, 5.53, 13.526], [0.916, 1.554, 15.268], [1.958, 1.782, 16.576], [5.732, 0.558, 14.973], [6.759, 8.551, 16.091], [8.714, 5.654, 17.657], [5.392, 9.325, 15.282], [5.254, 4.812, 15.071]]}, "run_times": ["melt and quench of 2 cells with the learned potential PET-MAD, 64 runs (166 atoms): 2,394 to 5,449 s each on 4 vCPUs (AMD EPYC, Intel Xeon).", "r²SCAN relaxation, 128 runs (166 atoms): 111 to 646 s each on 16 vCPUs (AMD EPYC, Intel Xeon).", "HSE06 single point, 4 runs (166 atoms): 408 to 1,117 s each on 16 vCPUs (AMD EPYC, Intel Xeon)."]}